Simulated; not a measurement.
{"step": "cyclo[CH(SiH2)CHCHCHCH]* → cyclo[CH(SiH)CHCHCHCH]* + H*", "face": "Mo₃Si(110)", "about": "Part of a network of reactions for the thermal atomic layer deposition of Mo3Si on itself. The slab was cut from the crystal at rev-vdW-DF2's lattice (a = 4.891 Å), and is 6.7 Å thick, with its lowest 44% of atoms held and Si outermost. In rev-vdW-DF2 it had the lowest surface energy of 15 endings of 5 low-index faces that aren't polar, each in its smallest cell, at chemical potentials midway between those of the film's equilibria with its two neighbouring solids. In rev-vdW-DF2's tests of this slab with Cl, CO and an adatom, a finer k-mesh than the energies' moved an energy of adsorption by up to 0.008 eV (0.5%), a wider cell (where the site was the same) by 0.005 eV (0.3%), and more held layers by 0.05 eV (3.1%), where the percentages are of those energies' mean size.", "method": "Plane-wave PAW DFT in our DFT code. rev-vdW-DF2 made the structures and vibrations, from starts that learned potentials proposed, and r²SCAN+rVV10, optB88-vdW and RPBE are single points on those structures. optB88-vdW is close kin to rev-vdW-DF2, so their agreement shows little, and RPBE has no dispersion, so it binds large fragments too weakly. A star marks what is adsorbed. Each fragment is alone in its cell on a clean face, where a film that grows is crowded and rough. Energies are electronic, with no zero-point energy unless they say so. The slab is Mo48Si24, with its lowest 32 atoms held, in a cell of 1.35 nm² by 25 Å, with a dipole correction. Its k-mesh is 2×2 shifted for structures and 3×3 shifted for energies, which are extrapolated from a Gaussian smearing of 0.2 eV. Each energy had a search for lower electronic states. rev-vdW-DF2's also tested for a magnet, and the other methods have spin only where it found one. Wavenumbers are with the slab held still, so by the reduced mass the stretch of a bond to one of its atoms is too low, by up to about half where that atom is much the lighter. Reactants and products are each at their lowest found, and apart, from runs that aren't among those timed here. Atoms count as bonded within 1.22 times the sum of their covalent radii plus 0.1 Å, and hollows of different stacking aren't told apart.", "search": "The learned potential PET-MAD began 18 scans and 40 guesses with the bonds half made, and refined the lowest, which it also tried at 24 other places. Another learned potential climbed from 32 copies of the lowest tops. DFT tried 3 of the lowest paths, and a lower one may exist. Moves between sites and conformers are taken to be faster than the step. One calculator jumped between all these structures, which is the likely cause of any warning on its trajectory's energy.", "known_errors": ["Against 15 barriers of small molecules on Ru, Rh, Ir and NiAl, derived from measurements (three are those of functionals that match molecular beams, one of them RPBE), the mean absolute error was 0.41 eV (46% of the mean size) in rev-vdW-DF2, 0.50 (55%) in r²SCAN+rVV10, 0.35 (39%) in optB88-vdW and 0.16 (18%) in RPBE. On average rev-vdW-DF2 put the 7 from the gas 0.56 eV (77%) too low, the 5 splittings on the surface 0.29 eV (31%) too low and the 3 recombinations 0.28 eV (22%) too high. In rev-vdW-DF2, 29 differences between them of over 0.2 eV (0.87 on average) were 58% off, and 86% had the right sign. So rev-vdW-DF2 missed our pass mark (0.2 eV and 25%, with differences under 50% off and 85% right in sign). RPBE met it. Trends between faces are barely tested. No measured case had a halogen, a precursor or a large ligand, or was on Mo or a silicide.", "A random 162 steps were searched again on PET-MAD alone, about three times as hard and from another seed. In rev-vdW-DF2 its top was over 0.1 eV lower (about 14% of a typical barrier) in 24, and that much higher in 11. Only 10 of the lower ones were converged saddles that lead to the products, and those were at most 0.5 eV lower.", "As a test of the program alone, VASP made r²SCAN+rVV10 single points on the same structures for 1099 steps of smaller fragments without spin. Its barriers differed from our DFT code's by a mean 0.004 eV (0.6% of their mean size), and by at most 0.03."], "outcome": "The top is a saddle that was converged on DFT's forces, with a negative curvature along its mode. DFT relaxations from its two sides gave the structures before and after it. Those could stop at 0.05 eV/Å, so either may be a shelf and no true minimum.", "top_above_the_reactants_eV": {"rev-vdW-DF2": 0.4, "r²SCAN+rVV10": 0.33, "optB88-vdW": 0.42, "RPBE": -0.03, "range": "0.45 eV, 153% of their mean size (0.09 eV without RPBE)"}, "reaction_energy_eV": {"rev-vdW-DF2": 0.39, "r²SCAN+rVV10": 0.32, "optB88-vdW": 0.43, "RPBE": -0.01, "range": "0.44 eV, 153% of their mean size (0.11 eV without RPBE)", "signs": "too near zero to tell"}, "rates": {"about": "By transition-state theory, at kT/h over the highest in free energy of the top and the two sides, with no tunnelling, diffusion or count of equivalent paths. Where two fragments meet, a constant is per site, and is to be multiplied by both coverages. The adsorbate's atoms vibrate harmonically on a rigid slab, with imaginary modes and those under 50 cm⁻¹ raised to that, which understates the entropy of what is loosely bound.", "°C": [200, 300, 400], "forward": {"rev-vdW-DF2_zero_point_change_to_the_top_eV": -0.04, "rev-vdW-DF2_prefactor_over_the_top_at_300_°C_per_s": "1.9e+14", "log10_rate_constant_per_s": {"rev-vdW-DF2": [10.0, 10.8, 11.5], "r²SCAN+rVV10": [10.7, 11.5, 12.0], "optB88-vdW": [9.6, 10.5, 11.2], "RPBE": [13.0, 13.1, 13.1], "range": [3.4, 2.6, 1.9], "range_without_RPBE": [1.1, 1.0, 0.8]}}, "backward": {"rev-vdW-DF2_zero_point_change_to_the_top_eV": -0.05, "rev-vdW-DF2_prefactor_over_the_top_at_300_°C_per_s": "1.0e+13", "log10_rate_constant_per_s": {"rev-vdW-DF2": [13.0, 13.1, 13.1], "r²SCAN+rVV10": [13.0, 13.1, 13.1], "optB88-vdW": [13.0, 13.1, 13.1], "RPBE": [11.7, 11.8, 11.8], "range": [1.3, 1.3, 1.3], "range_without_RPBE": [0.0, 0.0, 0.0]}}}, "in_rev-vdW-DF2": {"apart": {"cyclo[CH(SiH2)CHCHCHCH]*": "Si to 2 Mo and 2 Si; H to 1 Mo; C to 1 Mo; C to 1 Mo and 1 Si", "H*": "H to 3 Mo", "cyclo[CH(SiH)CHCHCHCH]*": "Si to 2 Mo and 2 Si; H to 1 Mo"}, "along_the_path": {"before": {"eV_against_the_top_on_the_structures_mesh": -0.09, "parting_Si1–H3_Å": 1.75, "bonded": "Si to 2 Mo and 2 Si; H to 1 Mo (×2)"}, "top": {"eV_against_the_top_on_the_structures_mesh": 0.0, "parting_Si1–H3_Å": 2.29, "bonded": "Si to 2 Mo and 2 Si; H to 1 Mo (×2)"}, "after": {"eV_against_the_top_on_the_structures_mesh": -0.03, "parting_Si1–H3_Å": 2.67, "bonded": "Si to 2 Mo and 2 Si; H to 1 Mo; H to 1 Mo and 1 Si"}}, "at_the_top": {"bonds_to_the_slab_Å": {"Si1–Si(s)": [2.42, 2.72], "Si1–Mo(s)": [2.45, 2.53], "H2–Mo(s)": [1.82], "H3–Mo(s)": [1.78]}, "own_bonds_Å": {"Si1–H2": 1.7, "Si1–C4": 1.92, "C4–C6": 1.48, "C6–C8": 1.37, "C8–C10": 1.45, "C4–C12": 1.49, "C10–C12": 1.37}, "bader_charge_e": -0.31, "bader_charges_e": {"Si1": 1.07, "C4": -0.62, "C6": -0.06, "C8": -0.03, "C10": -0.03, "C12": -0.07}, "work_function_eV": {"clean": 4.7, "with_it": 4.31}, "d_band_centre_of_the_bonded_atoms_when_clean_eV": -0.28, "largest_move_of_a_slab_atom_Å": 0.18, "wavenumbers_cm-1": "441i 26 55 67 100 134 202 230 269 483 532 559 581 700 703 750 810 812 893 915 929 948 969 1023 1075 1100 1131 1205 1275 1374 1429 1533 1565 1623 3015 3111 3121 3135 3141", "structure_Å": "Si1 0.00 0.00 1.42; H2 0.75 -1.52 1.33; H3 -0.67 2.17 1.16; C4 0.02 -0.01 3.34; H5 -0.46 0.93 3.67; C6 -0.61 -1.30 3.69; H7 -1.67 -1.51 3.63; C8 0.39 -2.19 4.01; H9 0.25 -3.24 4.25; C10 1.66 -1.51 3.95; H11 2.63 -1.98 4.14; C12 1.47 -0.20 3.60; H13 2.22 0.57 3.48; Mo(s) 0.61 -1.53 -0.49; Mo(s) -0.17 1.58 -0.44; Si(s) -1.85 -0.65 0.01; Si(s) 2.22 0.66 0.00"}}, "notes": ["In RPBE the top lies below the reactants or the products, so the barrier is only the rise to the higher of those."], "run_times": ["a search for a fragment's poses with the learned potential PET-MAD (85 atoms): 830 s on 16 vCPUs (AMD EPYC).", "a search for a step's saddles with the learned potential PET-MAD (85 atoms): 775 s on 16 vCPUs (AMD EPYC).", "rev-vdW-DF2 search for a saddle and its ends in our DFT code, with the learned potential PET-MAD choosing the steps, 2 runs (85 atoms): 318 to 872 s each on 16 vCPUs (AMD EPYC, Intel Xeon).", "rev-vdW-DF2 relaxation of a slab in our DFT code (72 atoms): 31 s on 16 vCPUs (AMD EPYC).", "rev-vdW-DF2 single point on a slab in our DFT code, with a search for lower electronic states, 3 runs (72 to 85 atoms): 15 to 315 s each on 16 vCPUs (AMD EPYC).", "r²SCAN+rVV10 single point on a slab in our DFT code, with a search for lower electronic states, 2 runs (72 to 85 atoms): 108 to 371 s each on 16 vCPUs (AMD EPYC, Intel Xeon).", "optB88-vdW single point on a slab in our DFT code, with a search for lower electronic states, 2 runs (72 to 85 atoms): 43 to 65 s each on 16 vCPUs (AMD EPYC, Intel Xeon).", "RPBE single point on a slab in our DFT code, with a search for lower electronic states, 2 runs (72 to 85 atoms): 35 to 71 s each on 16 vCPUs (AMD EPYC).", "searches for saddles and their ends with a learned potential, and not DFT (85 atoms): 24 s on one shared H100.", "rev-vdW-DF2 force constants of an adsorbate by finite differences in our DFT code, 3 runs (85 atoms): 617 to 1,379 s each on 16 vCPUs (AMD EPYC, Intel Xeon)."]}